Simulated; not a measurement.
{"material": "amorphous Al₈₀Si₁₄Zr₆ oxide", "nominal_atomic_percent": {"Al": 30.77, "O": 61.54, "Si": 5.38, "Zr": 2.31}, "how_its_cells_were_made": "The learned potential PET-MAD-S 1.6 cooled 6 melts of about 98 atoms (starting temperature 3200 to 3300 K) at 70 to 73 K/ps, with its pressure corrected to DFT's, to 45% of their starting temperature, and then to 300 K in a few ps. VASP, in r²SCAN+rVV10 without spin, then relaxed each glass's atoms and volume at 0 K. Springs kept the hot anions from pairing. So fast a quench leaves more disorder than a real glass has, and the composition may really crystallise or unmix.", "cell": "Number 1 of 6. One cell's values scatter about the glass's.", "atoms_in_the_cell": {"Al": 30, "O": 59, "Si": 5, "Zr": 2}, "structure": {"method": "A learned potential's quench, last relaxed in r²SCAN+rVV10 by our DFT code.", "cubic_cell_side_angstrom": 10.123, "positions_angstrom": {"Al": [[0.09, 6.87, 5.99], [1.06, 3.21, 1.11], [7.39, 7.72, 1.19], [5.21, 7.15, 3.09], [4.36, 1.98, 0.33], [6.24, 10.01, 1.97], [2.08, 5.0, 5.67], [4.58, 4.09, 7.66], [8.11, 7.19, 8.23], [7.48, 6.81, 5.35], [3.19, 10.08, 3.02], [6.47, 2.18, 5.55], [9.21, 1.19, 5.49], [4.95, 2.01, 3.24], [9.02, 8.99, 3.49], [3.28, 4.75, 10.04], [1.07, 6.56, 8.91], [1.95, 5.51, 2.84], [7.29, 9.85, 7.6], [2.96, 7.77, 4.56], [4.01, 9.57, 8.11], [8.65, 1.94, 2.57], [7.08, 2.94, 8.5], [0.21, 9.31, 8.01], [5.28, 6.9, 9.81], [4.99, 4.95, 4.69], [1.67, 0.33, 5.8], [8.85, 4.4, 6.09], [5.16, 6.92, 7.1], [1.61, 2.56, 3.85]], "O": [[1.35, 7.58, 0.13], [0.7, 7.65, 7.54], [7.07, 7.12, 9.64], [5.53, 0.0, 7.43], [7.48, 4.24, 9.84], [8.58, 3.82, 7.81], [0.42, 4.92, 6.23], [6.8, 1.5, 2.63], [0.2, 5.42, 2.73], [7.87, 1.26, 8.5], [3.86, 6.22, 3.97], [3.08, 1.67, 3.53], [2.25, 4.54, 1.35], [7.99, 6.2, 1.87], [8.27, 2.78, 5.46], [5.31, 0.95, 4.72], [2.19, 7.27, 2.61], [3.67, 0.41, 9.6], [0.39, 2.54, 2.58], [6.76, 7.98, 6.94], [8.76, 1.43, 0.88], [8.16, 3.75, 2.47], [9.11, 7.87, 4.89], [2.34, 5.44, 8.76], [5.24, 5.62, 8.29], [2.72, 10.1, 7.09], [0.94, 0.03, 9.33], [3.99, 3.32, 9.19], [8.35, 5.35, 4.51], [7.5, 0.47, 5.96], [6.81, 9.76, 0.26], [9.99, 8.48, 2.15], [4.45, 7.94, 8.65], [2.09, 9.43, 4.4], [4.3, 8.75, 3.59], [4.69, 3.09, 1.76], [4.59, 0.58, 1.92], [6.44, 7.79, 4.3], [3.69, 4.54, 6.2], [0.03, 0.02, 6.49], [8.64, 8.89, 8.35], [2.27, 1.98, 0.64], [6.2, 2.11, 10.0], [2.13, 4.22, 4.08], [5.54, 3.29, 4.43], [5.57, 7.76, 1.43], [9.13, 0.62, 3.8], [4.73, 5.5, 0.62], [0.02, 3.7, 9.98], [9.43, 6.06, 9.11], [5.9, 5.44, 3.09], [8.54, 6.25, 6.75], [2.15, 9.63, 1.52], [7.57, 8.96, 2.47], [0.92, 1.88, 5.29], [5.94, 2.99, 7.16], [4.12, 7.95, 6.04], [1.71, 6.72, 5.25], [6.0, 5.82, 5.85]], "Si": [[7.52, 1.05, 10.1], [2.15, 0.45, 0.11], [1.3, 8.15, 1.6], [9.0, 4.5, 9.26], [8.77, 5.22, 2.92]], "Zr": [[5.58, 9.27, 5.41], [6.26, 4.3, 1.55]]}}, "density": {"method": "The volume that VASP's r²SCAN+rVV10 gave after the learned potential's quench.", "known_error": "It was 4% from the measured density (root mean square) in 45 oxide glasses and dense films.", "g_per_cm3": 3.32}, "thermal_conductivity": {"method": "Calculated by the harmonic theory of Allen and Feldman, in r²SCAN+rVV10 without spin, by our plane-wave PAW DFT code. That relaxed the cell's atoms again at its volume, to 0.003 eV/Å, and found its force constants by perturbation theory, at 500 eV and Γ. They were interpolated to 4×4×4 wavevectors, with the long-ranged forces of the Born charges. A mode's diffusivity sums its couplings to the others by the heat flux, and we gave that sum's delta function a Gaussian's standard deviation of 1.6 meV, which is four spacings of the lower half of the modes. The modes have Bose–Einstein statistics, and the structure is frozen at every temperature. Anharmonicity, the long free paths of sound waves, any electrons' heat and a film's interfaces are left out.", "known_error": "It usually reads low, and it failed its check on films. For about 55 bulk oxide glasses at room temperature, it gave a median 0.8 of the measured value, and 0.65 to 1.1 for eight in ten. About a quarter of those were measured as diffusivities, which we multiplied by our own heat capacities. For 19 oxide and nitride films the median was 0.8 too, but that range was 0.5 to 1.6, and it predicted the changes between one laboratory's films no better than assuming none. In–Zn and In–Ga–Zn oxides read 0.45 to 0.75, and no oxide of Hf or Zr could be checked. Other temperatures are nearly unchecked, and the cold values can be much lower still, as Si₃N₄'s was at 100 K.", "cautions": ["Some of these results are doubtful; see the notes after them."], "at_300_k_w_per_m_k": 1.45, "along_x_y_and_z_at_300_k_w_per_m_k": [1.35, 1.51, 1.47], "by_temperature_w_per_m_k": {"100 K": 0.536, "150 K": 0.86, "200 K": 1.12, "250 K": 1.31, "300 K": 1.45, "400 K": 1.63, "500 K": 1.73, "600 K": 1.8}, "notes_on_the_results": {"cautions": ["In this cell, halving or doubling the Gaussian changes the value at 100 K by 10%."]}}, "dielectric_response": {"method": "Perturbation theory in r²SCAN+rVV10 by our DFT code, on a shifted 2×2×2 mesh, with the ions' part from the harmonic modes at Γ. One soft mode can dominate that part in a cell.", "known_error": "These weren't themselves checked against measurements. In 356 oxide cells both constants were a median 2% above those of a method in VASP, whose static constant erred by about 25% against measured oxides. That one was 1.6 to 1.8 times too high for five of nine films with much La or Zr, and only 0.4 to 0.6 of the four highest measured constants, those of Nb₂O₅, SrTa₂O₆, LaLuO₃ and a bismuth borate.", "electronic_dielectric_constant": 2.9, "static_dielectric_constant": 9.7, "mean_born_charges_e": {"Al": 2.84, "O": -1.87, "Si": 3.21, "Zr": 4.45}}, "run_times": ["r²SCAN+rVV10 relaxation, perturbation theory with a field and Allen–Feldman sums in our DFT code (96 atoms): 307 s on 16 vCPUs (AMD EPYC)."]}